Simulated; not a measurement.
{"formula": "FrTiI3", "space_group": "C2/m", "property": "altermagnetism and spin splitting", "method": {"name": "r²SCAN+U+rVV10 (U = 1.4 eV on Ti)", "program": "dft", "known_error": "Its classing of a given order agreed with a second analysis for all 137 antiferromagnets in our tests, so it is as sure as the calculated order and structure."}, "notes": ["These values belong to the calculated collinear order, which may well not be the real one, and another order would have others.", "The values leave out spin–orbit coupling.", "The remaining notes are on the crystal's structure and ground state.", "The crystal's structure is within 0.1 Å of space group P6_3/mmc.", "Nearly all the compounds of Fr from which the hull is built are copies of like elements' compounds, so a missing competing phase is likelier than usual.", "In our tests on five chlorides and bromides, the gap in r²SCAN with a U was up to 1.5 eV too narrow.", "r²SCAN+U+rVV10 can choose the wrong magnetic order, or give one to a crystal that really has none.", "With a U, an order of the d orbitals can distort a crystal far more than it really does."], "caution": "The crystal's structure or ground state is in some doubt; see the notes after the results.", "structure": {"cell": {"a": 14.255, "b": 8.222, "c": 6.936, "beta": 90.25}, "sites": [["Fr", "4i", 0.3328, 0, 0.2506], ["Ti", "2a", 0, 0, 0], ["Ti", "2c", 0, 0, 0.5], ["I", "4i", 0.1659, 0, 0.7522], ["I", "8j", 0.082, 0.2494, 0.2522]], "relaxed_in": "r²SCAN+U+rVV10 (U = 1.4 eV on Ti)", "starting_structure": "a guess, made by putting other elements into another crystal's structure, with its cell estimated from like compounds, by learned potentials and a fit to DFT's volumes"}, "values": {"is_altermagnet": false, "largest_spin_moment_within_a_sphere_μB": 1.73}, "ground_state": {"method": "r²SCAN+U+rVV10", "program": "dft", "energy_above_hull_meV_per_atom": 0, "magnetic_order": "antiferromagnetic", "kind_of_order_is_decided_in_this_method": false}, "notes_on_the_results": {"notes": ["In the calculated order, spins are parallel out to 6.94 Å, and opposed in 2/3 of the Ti1–Ti1 pairs at 8.23 Å and in 2/3 of the Ti2–Ti2 pairs at 8.23 Å. An element's sites are numbered as they come in the structure. The real crystal's pattern can be another.", "It isn't an altermagnet, since a translation takes one spin's atoms to the other's, which makes the two spins' bands the same at every k-point. None of the orders that were searched is one.", "The remaining notes are on the crystal's structure and ground state.", "The crystal's relaxation began in space group P6_3/mmc with 10 atoms in the primitive cell, and didn't keep that symmetry.", "The magnetic order is undecided, since the lowest states are too close to rank with confidence.", "The gap depends on the order: in r²SCAN+U+rVV10 and on the same k-points, another state, with a net moment of 2.0 μB per formula unit, has a gap that is 0.13 eV narrower."]}}